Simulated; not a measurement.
{"material": "amorphous B₀.₆Lu₀.₄O₁.₅ on GaN", "family": "amorphous insulators on GaN and silicon carbide", "design": {"channel": "GaN", "host": "B", "guest": "Lu", "share": 0.4, "nitrogen": 0}, "what": "one periodic stack of amorphous B₀.₆Lu₀.₄O₁.₅ and GaN(0001), with two interfaces", "formula": "Ga120Lu20B30H18N120O84", "method": "Quenched from the melt with the learned potential PET-MAD, and partly relaxed in r²SCAN with the channel's inner planes held. The barriers use this stack's line-up, HSE06 edges for the channel, and dielectric-dependent PBE0 edges for the vibrating glass. The channel is two mirrored halves, whose backs are capped with hydrogen and face each other across a gap.", "check_against_measurements": {"summary": "Barriers for holes were compared with 18 photoemission values from three groups, mostly of simple oxides on GaN. A change of insulator within one group's values was 0.63 eV off, against 1.03 eV for predicting no change, but among the metal oxides alone it was hardly better than predicting no change. Barriers for electrons failed the same check (1.6 eV off, no better than no change), and oxynitrides, the interface's own dipole and the other properties are unchecked.", "properties": {"barrier for holes": {"bar": "missed, with an error in a change of 0.63 eV, where 0.5 was allowed and predicting no change gives 1.03", "least_change_taken_as_resolved": "0.65 eV"}}, "failed": {"barrier for electrons": "an error in a change of 1.63 eV, against a bar of 0.50 and 1.60 for predicting no change"}}, "known_limit": "Against 12 measured cases on GaN and SiC, ten of this method's conduction edges were within about 0.8 eV, as often high as low. MgO's was about 3 eV too low, and that of an oxide of Al and Ti 1.5 eV too high. So a change in the barrier for electrons between insulators was no better than predicting none.", "caveats": ["By our own rule, a cell is partly crystallised if its cations' strongest Bragg peak is over half a perfect crystal's. Glassy ones have 0.15 to 0.4 of it, and some lie between.", "The hybrid's gaps of these glasses can miss those of real films by about 2 eV either way. Silica's is 9.9 eV against a measured 8.9 (Afanas'ev and Stesmans, 2000), and MgO's barriers on GaN are 2.3 eV for holes and 0.1 for electrons, against a measured 1.2 and 2.8 (Supardan and colleagues, 2019)."], "quench_ps": 13.8, "partly_crystallised": false, "strongest_bragg_peak_of_the_cations": 0.144, "barriers_ev": {"electrons": 3.344, "holes": 1.145}, "r2scan_gap_at_one_k_point_ev": 2.017, "largest_force_left_ev_angstrom": 0.106, "structure_from_learned_potential": {"lattice_angstrom": [[9.567, 5.524, 0.0], [-9.567, 5.524, 0.0], [0.0, 0.0, 46.649]], "sites_fractional": [["Ga", 0.9978, 0.5037, 0.6028], ["Ga", 0.1684, 0.8362, 0.6016], ["Ga", 0.0003, 0.0071, 0.6007], ["Ga", 0.1644, 0.3368, 0.6012], ["Ga", 0.3323, 0.6679, 0.5986], ["Ga", 0.3341, 0.1702, 0.6029], ["Ga", 0.4986, 0.5003, 0.6016], ["Ga", 0.6752, 0.8346, 0.6019], ["Ga", 0.4969, 0.9967, 0.5999], ["Ga", 0.6638, 0.3295, 0.6001], ["Ga", 0.8338, 0.6636, 0.6004], ["Ga", 0.8317, 0.1726, 0.6014], ["N", 0.1635, 0.6671, 0.5871], ["N", 0.3328, 0.0021, 0.5871], ["N", 0.1674, 0.1707, 0.588], ["N", 0.3326, 0.5012, 0.5872], ["N", 0.5062, 0.833, 0.588], ["N", 0.5008, 0.3359, 0.5877], ["N", 0.6688, 0.6672, 0.5878], ["N", 0.8326, 0.0057, 0.5877], ["N", 0.6627, 0.162, 0.5869], ["N", 0.8303, 0.4966, 0.587], ["N", 0.0004, 0.8368, 0.5893], ["N", 0.9972, 0.3375, 0.5879], ["Ga", 0.1653, 0.6663, 0.5455], ["Ga", 0.3331, 0.0007, 0.5457], ["Ga", 0.1675, 0.1675, 0.546], ["Ga", 0.3333, 0.4997, 0.5455], ["Ga", 0.5016, 0.8336, 0.5456], ["Ga", 0.4999, 0.3335, 0.546], ["Ga", 0.6666, 0.6665, 0.5459], ["Ga", 0.8329, 0.0009, 0.5457], ["Ga", 0.6664, 0.1659, 0.5453], ["Ga", 0.8332, 0.4992, 0.5455], ["Ga", 0.0006, 0.834, 0.5462], ["Ga", 0.9996, 0.3343, 0.546], ["N", 0.0, 0.5, 0.5321], ["N", 0.1667, 0.8333, 0.5321], ["N", 0.0, 0.0, 0.5321], ["N", 0.1667, 0.3333, 0.5321], ["N", 0.3333, 0.6667, 0.5321], ["N", 0.3333, 0.1667, 0.5321], ["N", 0.5, 0.5, 0.5321], ["N", 0.6667, 0.8333, 0.5321], ["N", 0.5, 0.0, 0.5321], ["N", 0.6667, 0.3333, 0.5321], ["N", 0.8333, 0.6667, 0.5321], ["N", 0.8333, 0.1667, 0.5321], ["Ga", 0.0, 0.5, 0.4901], ["Ga", 0.1667, 0.8333, 0.4901], ["Ga", 0.0, 0.0, 0.4901], ["Ga", 0.1667, 0.3333, 0.4901], ["Ga", 0.3333, 0.6667, 0.4901], ["Ga", 0.3333, 0.1667, 0.4901], ["Ga", 0.5, 0.5, 0.4901], ["Ga", 0.6667, 0.8333, 0.4901], ["Ga", 0.5, 0.0, 0.4901], ["Ga", 0.6667, 0.3333, 0.4901], ["Ga", 0.8333, 0.6667, 0.4901], ["Ga", 0.8333, 0.1667, 0.4901], ["N", 0.1667, 0.6667, 0.4764], ["N", 0.3333, 1.0, 0.4764], ["N", 0.1667, 0.1667, 0.4764], ["N", 0.3333, 0.5, 0.4764], ["N", 0.5, 0.8333, 0.4764], ["N", 0.5, 0.3333, 0.4764], ["N", 0.6667, 0.6667, 0.4764], ["N", 0.8333, 1.0, 0.4764], ["N", 0.6667, 0.1667, 0.4764], ["N", 0.8333, 0.5, 0.4764], ["N", 0.0, 0.8333, 0.4764], ["N", 1.0, 0.3333, 0.4764], ["Ga", 0.1667, 0.6667, 0.4344], ["Ga", 0.3333, 1.0, 0.4344], ["Ga", 0.1667, 0.1667, 0.4344], ["Ga", 0.3333, 0.5, 0.4344], ["Ga", 0.5, 0.8333, 0.4344], ["Ga", 0.5, 0.3333, 0.4344], ["Ga", 0.6667, 0.6667, 0.4344], ["Ga", 0.8333, 1.0, 0.4344], ["Ga", 0.6667, 0.1667, 0.4344], ["Ga", 0.8333, 0.5, 0.4344], ["Ga", 0.0, 0.8333, 0.4344], ["Ga", 1.0, 0.3333, 0.4344], ["N", 0.0, 0.5, 0.4207], ["N", 0.1667, 0.8333, 0.4207], ["N", 0.0, 0.0, 0.4207], ["N", 0.1667, 0.3333, 0.4207], ["N", 0.3333, 0.6667, 0.4207], ["N", 0.3333, 0.1667, 0.4207], ["N", 0.5, 0.5, 0.4207], ["N", 0.6667, 0.8333, 0.4207], ["N", 0.5, 0.0, 0.4207], ["N", 0.6667, 0.3333, 0.4207], ["N", 0.8333, 0.6667, 0.4207], ["N", 0.8333, 0.1667, 0.4207], ["Ga", 0.0, 0.5, 0.3788], ["Ga", 0.1667, 0.8333, 0.3788], ["Ga", 0.0, 0.0, 0.3788], ["Ga", 0.1667, 0.3333, 0.3788], ["Ga", 0.3333, 0.6667, 0.3788], ["Ga", 0.3333, 0.1667, 0.3788], ["Ga", 0.5, 0.5, 0.3788], ["Ga", 0.6667, 0.8333, 0.3788], ["Ga", 0.5, 0.0, 0.3788], ["Ga", 0.6667, 0.3333, 0.3788], ["Ga", 0.8333, 0.6667, 0.3788], ["Ga", 0.8333, 0.1667, 0.3788], ["N", 0.1667, 0.6667, 0.365], ["N", 0.3333, 1.0, 0.365], ["N", 0.1667, 0.1667, 0.365], ["N", 0.3333, 0.5, 0.365], ["N", 0.5, 0.8333, 0.365], ["N", 0.5, 0.3333, 0.365], ["N", 0.6667, 0.6667, 0.365], ["N", 0.8333, 1.0, 0.365], ["N", 0.6667, 0.1667, 0.365], ["N", 0.8333, 0.5, 0.365], ["N", 0.0, 0.8333, 0.365], ["N", 1.0, 0.3333, 0.365], ["H", 0.3333, 1.0, 0.3432], ["H", 0.1667, 0.1667, 0.3432], ["H", 0.3333, 0.5, 0.3432], ["H", 0.5, 0.8333, 0.3432], ["H", 0.6667, 0.6667, 0.3432], ["H", 0.6667, 0.1667, 0.3432], ["H", 0.8333, 0.5, 0.3432], ["H", 0.0, 0.8333, 0.3432], ["H", 1.0, 0.3333, 0.3432], ["Ga", 0.0041, 0.5023, 0.9987], ["Ga", 0.1651, 0.8378, 0.002], ["Ga", 0.9981, 0.0017, 0.0004], ["Ga", 0.1553, 0.3264, 0.9984], ["Ga", 0.3299, 0.6649, 0.0008], ["Ga", 0.3317, 0.1634, 0.0027], ["Ga", 0.4939, 0.4943, 0.9985], ["Ga", 0.664, 0.8325, 0.9993], ["Ga", 0.5031, 0.001, 0.0009], ["Ga", 0.6601, 0.3262, 0.0011], ["Ga", 0.8313, 0.6681, 0.0027], ["Ga", 0.8312, 0.171, 0.0025], ["N", 0.1658, 0.6714, 0.0137], ["N", 0.3338, 0.9979, 0.0146], ["N", 0.1646, 0.1666, 0.0136], ["N", 0.3258, 0.494, 0.0124], ["N", 0.4963, 0.831, 0.0139], ["N", 0.4964, 0.3325, 0.0144], ["N", 0.6615, 0.6618, 0.0136], ["N", 0.8318, 0.0009, 0.0133], ["N", 0.6653, 0.1662, 0.0159], ["N", 0.8324, 0.498, 0.0115], ["N", 0.9985, 0.8353, 0.0151], ["N", 0.0005, 0.3381, 0.0147], ["Ga", 0.1667, 0.6671, 0.0557], ["Ga", 0.3339, 0.9995, 0.0563], ["Ga", 0.1661, 0.1672, 0.0557], ["Ga", 0.3322, 0.4985, 0.0549], ["Ga", 0.4997, 0.8331, 0.0556], ["Ga", 0.4999, 0.3341, 0.056], ["Ga", 0.6651, 0.6658, 0.0555], ["Ga", 0.833, 0.9997, 0.0555], ["Ga", 0.6665, 0.1665, 0.0567], ["Ga", 0.8337, 0.4991, 0.0551], ["Ga", 0.0003, 0.8342, 0.0565], ["Ga", 0.0011, 0.3346, 0.056], ["N", 0.0, 0.5, 0.0694], ["N", 0.1667, 0.8333, 0.0694], ["N", 0.0, 0.0, 0.0694], ["N", 0.1667, 0.3333, 0.0694], ["N", 0.3333, 0.6667, 0.0694], ["N", 0.3333, 0.1667, 0.0694], ["N", 0.5, 0.5, 0.0694], ["N", 0.6667, 0.8333, 0.0694], ["N", 0.5, 0.0, 0.0694], ["N", 0.6667, 0.3333, 0.0694], ["N", 0.8333, 0.6667, 0.0694], ["N", 0.8333, 0.1667, 0.0694], ["Ga", 0.0, 0.5, 0.1113], ["Ga", 0.1667, 0.8333, 0.1113], ["Ga", 0.0, 0.0, 0.1113], ["Ga", 0.1667, 0.3333, 0.1113], ["Ga", 0.3333, 0.6667, 0.1113], ["Ga", 0.3333, 0.1667, 0.1113], ["Ga", 0.5, 0.5, 0.1113], ["Ga", 0.6667, 0.8333, 0.1113], ["Ga", 0.5, 0.0, 0.1113], ["Ga", 0.6667, 0.3333, 0.1113], ["Ga", 0.8333, 0.6667, 0.1113], ["Ga", 0.8333, 0.1667, 0.1113], ["N", 0.1667, 0.6667, 0.1251], ["N", 0.3333, 1.0, 0.1251], ["N", 0.1667, 0.1667, 0.1251], ["N", 0.3333, 0.5, 0.1251], ["N", 0.5, 0.8333, 0.1251], ["N", 0.5, 0.3333, 0.1251], ["N", 0.6667, 0.6667, 0.1251], ["N", 0.8333, 1.0, 0.1251], ["N", 0.6667, 0.1667, 0.1251], ["N", 0.8333, 0.5, 0.1251], ["N", 0.0, 0.8333, 0.1251], ["N", 1.0, 0.3333, 0.1251], ["Ga", 0.1667, 0.6667, 0.167], ["Ga", 0.3333, 1.0, 0.167], ["Ga", 0.1667, 0.1667, 0.167], ["Ga", 0.3333, 0.5, 0.167], ["Ga", 0.5, 0.8333, 0.167], ["Ga", 0.5, 0.3333, 0.167], ["Ga", 0.6667, 0.6667, 0.167], ["Ga", 0.8333, 1.0, 0.167], ["Ga", 0.6667, 0.1667, 0.167], ["Ga", 0.8333, 0.5, 0.167], ["Ga", 0.0, 0.8333, 0.167], ["Ga", 1.0, 0.3333, 0.167], ["N", 0.0, 0.5, 0.1807], ["N", 0.1667, 0.8333, 0.1807], ["N", 0.0, 0.0, 0.1807], ["N", 0.1667, 0.3333, 0.1807], ["N", 0.3333, 0.6667, 0.1807], ["N", 0.3333, 0.1667, 0.1807], ["N", 0.5, 0.5, 0.1807], ["N", 0.6667, 0.8333, 0.1807], ["N", 0.5, 0.0, 0.1807], ["N", 0.6667, 0.3333, 0.1807], ["N", 0.8333, 0.6667, 0.1807], ["N", 0.8333, 0.1667, 0.1807], ["Ga", 0.0, 0.5, 0.2227], ["Ga", 0.1667, 0.8333, 0.2227], ["Ga", 0.0, 0.0, 0.2227], ["Ga", 0.1667, 0.3333, 0.2227], ["Ga", 0.3333, 0.6667, 0.2227], ["Ga", 0.3333, 0.1667, 0.2227], ["Ga", 0.5, 0.5, 0.2227], ["Ga", 0.6667, 0.8333, 0.2227], ["Ga", 0.5, 0.0, 0.2227], ["Ga", 0.6667, 0.3333, 0.2227], ["Ga", 0.8333, 0.6667, 0.2227], ["Ga", 0.8333, 0.1667, 0.2227], ["N", 0.1667, 0.6667, 0.2364], ["N", 0.3333, 1.0, 0.2364], ["N", 0.1667, 0.1667, 0.2364], ["N", 0.3333, 0.5, 0.2364], ["N", 0.5, 0.8333, 0.2364], ["N", 0.5, 0.3333, 0.2364], ["N", 0.6667, 0.6667, 0.2364], ["N", 0.8333, 1.0, 0.2364], ["N", 0.6667, 0.1667, 0.2364], ["N", 0.8333, 0.5, 0.2364], ["N", 0.0, 0.8333, 0.2364], ["N", 1.0, 0.3333, 0.2364], ["H", 0.3333, 1.0, 0.2583], ["H", 0.1667, 0.1667, 0.2583], ["H", 0.3333, 0.5, 0.2583], ["H", 0.5, 0.8333, 0.2583], ["H", 0.6667, 0.6667, 0.2583], ["H", 0.6667, 0.1667, 0.2583], ["H", 0.8333, 0.5, 0.2583], ["H", 0.0, 0.8333, 0.2583], ["H", 1.0, 0.3333, 0.2583], ["O", 0.8618, 0.9755, 0.7328], ["O", 0.6791, 0.5614, 0.7854], ["O", 0.4776, 0.2656, 0.8409], ["O", 0.7669, 0.6415, 0.877], ["B", 0.7077, 0.5503, 0.9024], ["B", 0.272, 0.8356, 0.8573], ["B", 0.1556, 0.6465, 0.8947], ["O", 0.9522, 0.8175, 0.9223], ["Lu", 0.4577, 0.3921, 0.8036], ["Lu", 0.4611, 0.1232, 0.6662], ["B", 0.8074, 0.9109, 0.7591], ["O", 0.5164, 0.8792, 0.7076], ["B", 0.3287, 0.8259, 0.6414], ["B", 0.1455, 0.3076, 0.8343], ["B", 0.4473, 0.7402, 0.6992], ["O", 0.8754, 0.3673, 0.8887], ["O", 0.7921, 0.5021, 0.8416], ["Lu", 0.9808, 0.8228, 0.8715], ["O", 0.6064, 0.8965, 0.898], ["O", 0.5634, 0.4626, 0.7007], ["B", 0.5576, 0.2222, 0.8488], ["O", 0.493, 0.5228, 0.6401], ["O", 0.4581, 0.9525, 0.6405], ["B", 0.8309, 0.899, 0.708], ["B", 0.5484, 0.7888, 0.8799], ["Lu", 0.7753, 0.2718, 0.7251], ["Lu", 0.7293, 0.124, 0.8987], ["O", 0.0306, 0.5621, 0.7826], ["O", 0.4712, 0.4713, 0.9591], ["O", 0.0855, 0.2666, 0.96], ["Lu", 0.0177, 0.2256, 0.6708], ["O", 0.1711, 0.8666, 0.8527], ["O", 0.5725, 0.438, 0.8966], ["B", 0.9049, 0.5782, 0.6545], ["O", 0.3162, 0.1319, 0.963], ["O", 0.3054, 0.6505, 0.7002], ["Lu", 0.4611, 0.3046, 0.9315], ["O", 0.8603, 0.1339, 0.8605], ["O", 0.558, 0.8072, 0.8493], ["O", 0.4321, 0.5138, 0.7453], ["Lu", 0.327, 0.5281, 0.6636], ["B", 0.9504, 0.2242, 0.9491], ["O", 0.0093, 0.9855, 0.9601], ["O", 0.7842, 0.7611, 0.7066], ["Lu", 0.6628, 0.5909, 0.739], ["B", 0.7324, 0.2335, 0.6545], ["O", 0.8675, 0.9655, 0.7849], ["B", 0.4915, 0.8642, 0.8338], ["O", 0.2508, 0.9087, 0.7258], ["O", 0.5246, 0.0282, 0.9623], ["O", 0.1931, 0.5932, 0.9173], ["O", 0.3487, 0.1779, 0.641], ["O", 0.9875, 0.0235, 0.8789], ["B", 0.8544, 0.943, 0.6535], ["O", 0.2557, 0.16, 0.7946], ["O", 0.045, 0.6099, 0.7205], ["O", 0.4428, 0.5834, 0.7933], ["O", 0.9756, 0.5231, 0.6419], ["O", 0.0645, 0.1562, 0.8364], ["Lu", 0.6641, 0.6232, 0.6696], ["Lu", 0.8733, 0.3326, 0.8418], ["B", 0.4355, 0.8783, 0.784], ["O", 0.7014, 0.6429, 0.9256], ["Lu", 0.3723, 0.3288, 0.7181], ["O", 0.8413, 0.2132, 0.9643], ["O", 0.0252, 0.7992, 0.7771], ["O", 0.3104, 0.6409, 0.9605], ["O", 0.9514, 0.3185, 0.6998], ["O", 0.3216, 0.8819, 0.7903], ["O", 0.9533, 0.3503, 0.7558], ["O", 0.2237, 0.0957, 0.7452], ["O", 0.6885, 0.7829, 0.7596], ["B", 0.3084, 0.1745, 0.7681], ["O", 0.0559, 0.5338, 0.9603], ["O", 0.362, 0.1351, 0.7041], ["B", 0.5322, 0.9431, 0.7339], ["O", 0.6577, 0.2835, 0.639], ["O", 0.3307, 0.7013, 0.6387], ["O", 0.7374, 0.8381, 0.6414], ["O", 0.2885, 0.3673, 0.8344], ["O", 0.8907, 0.7949, 0.8286], ["B", 0.8316, 0.7155, 0.9358], ["Lu", 0.8805, 0.6109, 0.7999], ["Lu", 0.0484, 0.968, 0.8006], ["O", 0.8027, 0.5087, 0.9141], ["Lu", 0.4128, 0.448, 0.8721], ["O", 0.2099, 0.8327, 0.6404], ["O", 0.8655, 0.9807, 0.6827], ["O", 0.0797, 0.3806, 0.8362], ["Lu", 0.1766, 0.7519, 0.758], ["O", 0.4816, 0.6521, 0.8894], ["O", 0.2597, 0.7344, 0.8769], ["B", 0.9434, 0.4209, 0.7786], ["O", 0.9757, 0.0333, 0.6398], ["O", 0.8361, 0.6382, 0.64], ["O", 0.2624, 0.5721, 0.7614], ["Lu", 0.102, 0.1385, 0.9189], ["O", 0.6429, 0.1834, 0.8566], ["O", 0.8738, 0.5715, 0.6835], ["B", 0.1802, 0.5871, 0.9469], ["O", 0.4032, 0.9039, 0.8446], ["B", 0.0092, 0.8624, 0.9522], ["B", 0.2786, 0.0375, 0.7243], ["Lu", 0.5039, 0.6628, 0.9368], ["O", 0.4608, 0.8521, 0.7564], ["O", 0.5979, 0.5511, 0.8396], ["O", 0.9266, 0.1766, 0.9214], ["Lu", 0.6567, 0.7405, 0.8053], ["O", 0.6456, 0.8127, 0.9616], ["O", 0.6079, 0.2799, 0.9633], ["O", 0.2269, 0.0311, 0.9189], ["O", 0.1551, 0.3635, 0.6396], ["O", 0.835, 0.3641, 0.7983], ["B", 0.5767, 0.1541, 0.9492], ["O", 0.8829, 0.7257, 0.9636], ["O", 0.6149, 0.0796, 0.7384], ["Lu", 0.1324, 0.4719, 0.7238], ["O", 0.826, 0.1987, 0.6421], ["O", 0.5288, 0.8773, 0.8052], ["O", 0.5786, 0.1678, 0.9202], ["B", 0.9638, 0.1027, 0.8586], ["O", 0.0198, 0.6175, 0.8902], ["O", 0.1484, 0.8775, 0.9598], ["O", 0.5212, 0.6891, 0.6854], ["O", 0.4384, 0.2853, 0.762], ["O", 0.8006, 0.4897, 0.7306], ["O", 0.2161, 0.356, 0.6964], ["B", 0.8955, 0.4899, 0.8982], ["B", 0.9123, 0.5609, 0.7119], ["B", 0.7186, 0.5622, 0.8512], ["O", 0.2941, 0.3119, 0.9064], ["B", 0.3776, 0.5631, 0.7665], ["B", 0.239, 0.0144, 0.9467], ["O", 0.6831, 0.2012, 0.6816]]}, "structure_after_r2scan": {"lattice_angstrom": [[9.567, 5.524, 0.0], [-9.567, 5.524, 0.0], [0.0, 0.0, 46.649]], "sites_fractional": [["Ga", 0.0001, 0.5031, 0.6026], ["Ga", 0.1706, 0.8352, 0.6017], ["Ga", 0.0026, 0.0064, 0.6007], ["Ga", 0.1668, 0.3363, 0.6014], ["Ga", 0.3343, 0.6667, 0.5988], ["Ga", 0.3371, 0.169, 0.6027], ["Ga", 0.5017, 0.5001, 0.6016], ["Ga", 0.6777, 0.8339, 0.6023], ["Ga", 0.499, 0.9959, 0.6002], ["Ga", 0.6665, 0.3291, 0.6002], ["Ga", 0.836, 0.6629, 0.6006], ["Ga", 0.8343, 0.172, 0.6017], ["N", 0.166, 0.6665, 0.587], ["N", 0.3351, 0.0006, 0.587], ["N", 0.1699, 0.1701, 0.5881], ["N", 0.3352, 0.5009, 0.5873], ["N", 0.5083, 0.8325, 0.588], ["N", 0.5034, 0.3355, 0.5876], ["N", 0.6715, 0.6673, 0.5878], ["N", 0.8348, 0.0052, 0.5877], ["N", 0.6648, 0.1611, 0.587], ["N", 0.8327, 0.4963, 0.5869], ["N", 0.0027, 0.8363, 0.5892], ["N", 0.9997, 0.3369, 0.5879], ["Ga", 0.1656, 0.6662, 0.5456], ["Ga", 0.3334, 0.0005, 0.5458], ["Ga", 0.1678, 0.1676, 0.5462], ["Ga", 0.3335, 0.4997, 0.5457], ["Ga", 0.502, 0.8337, 0.5459], ["Ga", 0.5003, 0.3336, 0.5461], ["Ga", 0.667, 0.6666, 0.546], ["Ga", 0.833, 0.0009, 0.5459], ["Ga", 0.6665, 0.1657, 0.5455], ["Ga", 0.8334, 0.4992, 0.5456], ["Ga", 0.0008, 0.8339, 0.5463], ["Ga", 1.0, 0.3343, 0.5462], ["N", 0.0, 0.5, 0.5321], ["N", 0.1667, 0.8333, 0.5321], ["N", 0.0, 0.0, 0.5321], ["N", 0.1667, 0.3333, 0.5321], ["N", 0.3333, 0.6667, 0.5321], ["N", 0.3333, 0.1667, 0.5321], ["N", 0.5, 0.5, 0.5321], ["N", 0.6667, 0.8333, 0.5321], ["N", 0.5, 0.0, 0.5321], ["N", 0.6667, 0.3333, 0.5321], ["N", 0.8333, 0.6667, 0.5321], ["N", 0.8333, 0.1667, 0.5321], ["Ga", 0.0, 0.5, 0.4901], ["Ga", 0.1667, 0.8333, 0.4901], ["Ga", 0.0, 0.0, 0.4901], ["Ga", 0.1667, 0.3333, 0.4901], ["Ga", 0.3333, 0.6667, 0.4901], ["Ga", 0.3333, 0.1667, 0.4901], ["Ga", 0.5, 0.5, 0.4901], ["Ga", 0.6667, 0.8333, 0.4901], ["Ga", 0.5, 0.0, 0.4901], ["Ga", 0.6667, 0.3333, 0.4901], ["Ga", 0.8333, 0.6667, 0.4901], ["Ga", 0.8333, 0.1667, 0.4901], ["N", 0.1667, 0.6667, 0.4764], ["N", 0.3333, 1.0, 0.4764], ["N", 0.1667, 0.1667, 0.4764], ["N", 0.3333, 0.5, 0.4764], ["N", 0.5, 0.8333, 0.4764], ["N", 0.5, 0.3333, 0.4764], ["N", 0.6667, 0.6667, 0.4764], ["N", 0.8333, 1.0, 0.4764], ["N", 0.6667, 0.1667, 0.4764], ["N", 0.8333, 0.5, 0.4764], ["N", 0.0, 0.8333, 0.4764], ["N", 1.0, 0.3333, 0.4764], ["Ga", 0.1667, 0.6667, 0.4344], ["Ga", 0.3333, 1.0, 0.4344], ["Ga", 0.1667, 0.1667, 0.4344], ["Ga", 0.3333, 0.5, 0.4344], ["Ga", 0.5, 0.8333, 0.4344], ["Ga", 0.5, 0.3333, 0.4344], ["Ga", 0.6667, 0.6667, 0.4344], ["Ga", 0.8333, 1.0, 0.4344], ["Ga", 0.6667, 0.1667, 0.4344], ["Ga", 0.8333, 0.5, 0.4344], ["Ga", 0.0, 0.8333, 0.4344], ["Ga", 1.0, 0.3333, 0.4344], ["N", 0.0, 0.5, 0.4207], ["N", 0.1667, 0.8333, 0.4207], ["N", 0.0, 0.0, 0.4207], ["N", 0.1667, 0.3333, 0.4207], ["N", 0.3333, 0.6667, 0.4207], ["N", 0.3333, 0.1667, 0.4207], ["N", 0.5, 0.5, 0.4207], ["N", 0.6667, 0.8333, 0.4207], ["N", 0.5, 0.0, 0.4207], ["N", 0.6667, 0.3333, 0.4207], ["N", 0.8333, 0.6667, 0.4207], ["N", 0.8333, 0.1667, 0.4207], ["Ga", 0.0, 0.5, 0.3788], ["Ga", 0.1667, 0.8333, 0.3788], ["Ga", 0.0, 0.0, 0.3788], ["Ga", 0.1667, 0.3333, 0.3788], ["Ga", 0.3333, 0.6667, 0.3788], ["Ga", 0.3333, 0.1667, 0.3788], ["Ga", 0.5, 0.5, 0.3788], ["Ga", 0.6667, 0.8333, 0.3788], ["Ga", 0.5, 0.0, 0.3788], ["Ga", 0.6667, 0.3333, 0.3788], ["Ga", 0.8333, 0.6667, 0.3788], ["Ga", 0.8333, 0.1667, 0.3788], ["N", 0.1667, 0.6667, 0.365], ["N", 0.3333, 1.0, 0.365], ["N", 0.1667, 0.1667, 0.365], ["N", 0.3333, 0.5, 0.365], ["N", 0.5, 0.8333, 0.365], ["N", 0.5, 0.3333, 0.365], ["N", 0.6667, 0.6667, 0.365], ["N", 0.8333, 1.0, 0.365], ["N", 0.6667, 0.1667, 0.365], ["N", 0.8333, 0.5, 0.365], ["N", 0.0, 0.8333, 0.365], ["N", 1.0, 0.3333, 0.365], ["H", 0.3333, 1.0, 0.3432], ["H", 0.1667, 0.1667, 0.3432], ["H", 0.3333, 0.5, 0.3432], ["H", 0.5, 0.8333, 0.3432], ["H", 0.6667, 0.6667, 0.3432], ["H", 0.6667, 0.1667, 0.3432], ["H", 0.8333, 0.5, 0.3432], ["H", 0.0, 0.8333, 0.3432], ["H", 1.0, 0.3333, 0.3432], ["Ga", 0.0047, 0.502, 0.9984], ["Ga", 0.1653, 0.8375, 0.0015], ["Ga", 0.9981, 0.001, 0.9999], ["Ga", 0.1559, 0.3262, 0.9982], ["Ga", 0.33, 0.6645, 0.0007], ["Ga", 0.3318, 0.1632, 0.0018], ["Ga", 0.4944, 0.4938, 0.9984], ["Ga", 0.6643, 0.8322, 0.9992], ["Ga", 0.5031, 0.0006, 0.0007], ["Ga", 0.6607, 0.326, 0.0009], ["Ga", 0.8314, 0.6677, 0.0025], ["Ga", 0.8315, 0.1706, 0.002], ["N", 0.166, 0.6713, 0.0136], ["N", 0.3338, 0.9982, 0.0144], ["N", 0.165, 0.1661, 0.0134], ["N", 0.3264, 0.4938, 0.0125], ["N", 0.4965, 0.8308, 0.0138], ["N", 0.4965, 0.3315, 0.0142], ["N", 0.6619, 0.6616, 0.0136], ["N", 0.8324, 0.0008, 0.0132], ["N", 0.6659, 0.1658, 0.0158], ["N", 0.8329, 0.4978, 0.0116], ["N", 0.9989, 0.8352, 0.015], ["N", 0.001, 0.3378, 0.0146], ["Ga", 0.1667, 0.6673, 0.0556], ["Ga", 0.3339, 0.9997, 0.056], ["Ga", 0.1662, 0.1672, 0.0554], ["Ga", 0.3321, 0.4983, 0.0548], ["Ga", 0.4996, 0.8331, 0.0555], ["Ga", 0.4996, 0.3338, 0.0557], ["Ga", 0.6651, 0.6657, 0.0554], ["Ga", 0.8331, 0.9998, 0.0553], ["Ga", 0.6666, 0.1665, 0.0566], ["Ga", 0.8337, 0.4991, 0.055], ["Ga", 0.0003, 0.8343, 0.0563], ["Ga", 0.001, 0.3345, 0.0558], ["N", 0.0, 0.5, 0.0694], ["N", 0.1667, 0.8333, 0.0694], ["N", 0.0, 0.0, 0.0694], ["N", 0.1667, 0.3333, 0.0694], ["N", 0.3333, 0.6667, 0.0694], ["N", 0.3333, 0.1667, 0.0694], ["N", 0.5, 0.5, 0.0694], ["N", 0.6667, 0.8333, 0.0694], ["N", 0.5, 0.0, 0.0694], ["N", 0.6667, 0.3333, 0.0694], ["N", 0.8333, 0.6667, 0.0694], ["N", 0.8333, 0.1667, 0.0694], ["Ga", 0.0, 0.5, 0.1113], ["Ga", 0.1667, 0.8333, 0.1113], ["Ga", 0.0, 0.0, 0.1113], ["Ga", 0.1667, 0.3333, 0.1113], ["Ga", 0.3333, 0.6667, 0.1113], ["Ga", 0.3333, 0.1667, 0.1113], ["Ga", 0.5, 0.5, 0.1113], ["Ga", 0.6667, 0.8333, 0.1113], ["Ga", 0.5, 0.0, 0.1113], ["Ga", 0.6667, 0.3333, 0.1113], ["Ga", 0.8333, 0.6667, 0.1113], ["Ga", 0.8333, 0.1667, 0.1113], ["N", 0.1667, 0.6667, 0.1251], ["N", 0.3333, 1.0, 0.1251], ["N", 0.1667, 0.1667, 0.1251], ["N", 0.3333, 0.5, 0.1251], ["N", 0.5, 0.8333, 0.1251], ["N", 0.5, 0.3333, 0.1251], ["N", 0.6667, 0.6667, 0.1251], ["N", 0.8333, 1.0, 0.1251], ["N", 0.6667, 0.1667, 0.1251], ["N", 0.8333, 0.5, 0.1251], ["N", 0.0, 0.8333, 0.1251], ["N", 1.0, 0.3333, 0.1251], ["Ga", 0.1667, 0.6667, 0.167], ["Ga", 0.3333, 1.0, 0.167], ["Ga", 0.1667, 0.1667, 0.167], ["Ga", 0.3333, 0.5, 0.167], ["Ga", 0.5, 0.8333, 0.167], ["Ga", 0.5, 0.3333, 0.167], ["Ga", 0.6667, 0.6667, 0.167], ["Ga", 0.8333, 1.0, 0.167], ["Ga", 0.6667, 0.1667, 0.167], ["Ga", 0.8333, 0.5, 0.167], ["Ga", 0.0, 0.8333, 0.167], ["Ga", 1.0, 0.3333, 0.167], ["N", 0.0, 0.5, 0.1807], ["N", 0.1667, 0.8333, 0.1807], ["N", 0.0, 0.0, 0.1807], ["N", 0.1667, 0.3333, 0.1807], ["N", 0.3333, 0.6667, 0.1807], ["N", 0.3333, 0.1667, 0.1807], ["N", 0.5, 0.5, 0.1807], ["N", 0.6667, 0.8333, 0.1807], ["N", 0.5, 0.0, 0.1807], ["N", 0.6667, 0.3333, 0.1807], ["N", 0.8333, 0.6667, 0.1807], ["N", 0.8333, 0.1667, 0.1807], ["Ga", 0.0, 0.5, 0.2227], ["Ga", 0.1667, 0.8333, 0.2227], ["Ga", 0.0, 0.0, 0.2227], ["Ga", 0.1667, 0.3333, 0.2227], ["Ga", 0.3333, 0.6667, 0.2227], ["Ga", 0.3333, 0.1667, 0.2227], ["Ga", 0.5, 0.5, 0.2227], ["Ga", 0.6667, 0.8333, 0.2227], ["Ga", 0.5, 0.0, 0.2227], ["Ga", 0.6667, 0.3333, 0.2227], ["Ga", 0.8333, 0.6667, 0.2227], ["Ga", 0.8333, 0.1667, 0.2227], ["N", 0.1667, 0.6667, 0.2364], ["N", 0.3333, 1.0, 0.2364], ["N", 0.1667, 0.1667, 0.2364], ["N", 0.3333, 0.5, 0.2364], ["N", 0.5, 0.8333, 0.2364], ["N", 0.5, 0.3333, 0.2364], ["N", 0.6667, 0.6667, 0.2364], ["N", 0.8333, 1.0, 0.2364], ["N", 0.6667, 0.1667, 0.2364], ["N", 0.8333, 0.5, 0.2364], ["N", 0.0, 0.8333, 0.2364], ["N", 1.0, 0.3333, 0.2364], ["H", 0.3333, 1.0, 0.2583], ["H", 0.1667, 0.1667, 0.2583], ["H", 0.3333, 0.5, 0.2583], ["H", 0.5, 0.8333, 0.2583], ["H", 0.6667, 0.6667, 0.2583], ["H", 0.6667, 0.1667, 0.2583], ["H", 0.8333, 0.5, 0.2583], ["H", 0.0, 0.8333, 0.2583], ["H", 1.0, 0.3333, 0.2583], ["O", 0.8685, 0.971, 0.7331], ["O", 0.6883, 0.5598, 0.7857], ["O", 0.4932, 0.2602, 0.8349], ["O", 0.7733, 0.6407, 0.8769], ["B", 0.7126, 0.5501, 0.9021], ["B", 0.2794, 0.837, 0.8575], ["B", 0.1606, 0.6482, 0.8949], ["O", 0.9531, 0.8145, 0.9223], ["Lu", 0.464, 0.3935, 0.8009], ["Lu", 0.4699, 0.1236, 0.6667], ["B", 0.8125, 0.9057, 0.7592], ["O", 0.5267, 0.8802, 0.7071], ["B", 0.3305, 0.8223, 0.6417], ["B", 0.1539, 0.3055, 0.8348], ["B", 0.4584, 0.7411, 0.6993], ["O", 0.8809, 0.3693, 0.889], ["O", 0.7997, 0.5019, 0.8416], ["Lu", 0.9881, 0.8236, 0.8718], ["O", 0.6117, 0.8988, 0.8981], ["O", 0.565, 0.4598, 0.7017], ["B", 0.5677, 0.2162, 0.8455], ["O", 0.501, 0.5226, 0.6401], ["O", 0.4595, 0.9503, 0.6406], ["B", 0.8391, 0.8944, 0.7083], ["B", 0.5539, 0.7909, 0.8801], ["Lu", 0.7872, 0.2748, 0.725], ["Lu", 0.7339, 0.1256, 0.8984], ["O", 0.0416, 0.564, 0.7827], ["O", 0.4743, 0.4705, 0.9591], ["O", 0.0886, 0.2681, 0.9598], ["Lu", 0.0278, 0.2223, 0.6715], ["O", 0.1785, 0.8679, 0.8529], ["O", 0.5785, 0.4366, 0.8956], ["B", 0.9106, 0.5773, 0.6544], ["O", 0.3162, 0.1319, 0.962], ["O", 0.3165, 0.65, 0.7002], ["Lu", 0.4685, 0.3061, 0.9307], ["O", 0.867, 0.1332, 0.8605], ["O", 0.5655, 0.8095, 0.8498], ["O", 0.4326, 0.4913, 0.7513], ["Lu", 0.3354, 0.5266, 0.6641], ["B", 0.9533, 0.2237, 0.9489], ["O", 0.0085, 0.9833, 0.9599], ["O", 0.7942, 0.7568, 0.707], ["Lu", 0.6703, 0.5867, 0.74], ["B", 0.741, 0.2361, 0.6544], ["O", 0.8711, 0.9609, 0.7851], ["B", 0.5014, 0.868, 0.834], ["O", 0.2626, 0.9023, 0.7241], ["O", 0.524, 0.0263, 0.9622], ["O", 0.1957, 0.5914, 0.9173], ["O", 0.3552, 0.1725, 0.6405], ["O", 0.9961, 0.0258, 0.879], ["B", 0.8592, 0.9406, 0.6537], ["O", 0.2607, 0.1647, 0.7935], ["O", 0.055, 0.6105, 0.7199], ["O", 0.4524, 0.5953, 0.7956], ["O", 0.9802, 0.5219, 0.6415], ["O", 0.0698, 0.1539, 0.8361], ["Lu", 0.6714, 0.6198, 0.6704], ["Lu", 0.8824, 0.3322, 0.8421], ["B", 0.4557, 0.8847, 0.7834], ["O", 0.7023, 0.6409, 0.9253], ["Lu", 0.3766, 0.3222, 0.7196], ["O", 0.8421, 0.2103, 0.9638], ["O", 0.0352, 0.8015, 0.7779], ["O", 0.3117, 0.6395, 0.9606], ["O", 0.9624, 0.3184, 0.6996], ["O", 0.3407, 0.8892, 0.7884], ["O", 0.9664, 0.3531, 0.7558], ["O", 0.2322, 0.0828, 0.7457], ["O", 0.6947, 0.7773, 0.7597], ["B", 0.3185, 0.1659, 0.768], ["O", 0.0572, 0.5324, 0.9601], ["O", 0.3619, 0.1306, 0.7032], ["B", 0.5472, 0.9453, 0.7335], ["O", 0.6655, 0.2854, 0.6387], ["O", 0.3346, 0.6985, 0.6387], ["O", 0.7424, 0.836, 0.6413], ["O", 0.2963, 0.3622, 0.834], ["O", 0.8979, 0.7967, 0.8292], ["B", 0.8325, 0.712, 0.9356], ["Lu", 0.8902, 0.6113, 0.8005], ["Lu", 0.0563, 0.9713, 0.801], ["O", 0.8084, 0.5107, 0.9146], ["Lu", 0.42, 0.4525, 0.8712], ["O", 0.2111, 0.8275, 0.6401], ["O", 0.8722, 0.9759, 0.683], ["O", 0.0905, 0.3806, 0.8378], ["Lu", 0.1854, 0.7544, 0.7586], ["O", 0.486, 0.6539, 0.8896], ["O", 0.2666, 0.7368, 0.8776], ["B", 0.956, 0.4224, 0.779], ["O", 0.9801, 0.0321, 0.6397], ["O", 0.8406, 0.6369, 0.64], ["O", 0.2778, 0.5809, 0.7609], ["Lu", 0.109, 0.1422, 0.9186], ["O", 0.6512, 0.1798, 0.8559], ["O", 0.8817, 0.5714, 0.6834], ["B", 0.1818, 0.5856, 0.9469], ["O", 0.4083, 0.903, 0.8441], ["B", 0.0086, 0.8603, 0.9521], ["B", 0.2863, 0.0302, 0.7238], ["Lu", 0.506, 0.6612, 0.9367], ["O", 0.4887, 0.8578, 0.7567], ["O", 0.6038, 0.548, 0.8396], ["O", 0.9316, 0.1776, 0.9211], ["Lu", 0.6692, 0.7449, 0.8064], ["O", 0.6474, 0.8118, 0.9616], ["O", 0.6096, 0.2788, 0.9633], ["O", 0.2242, 0.0249, 0.9183], ["O", 0.1627, 0.3618, 0.6398], ["O", 0.8486, 0.3634, 0.7987], ["B", 0.5777, 0.1526, 0.9492], ["O", 0.883, 0.7231, 0.9636], ["O", 0.6252, 0.0832, 0.737], ["Lu", 0.1422, 0.4733, 0.7241], ["O", 0.8326, 0.1985, 0.642], ["O", 0.5455, 0.8864, 0.8059], ["O", 0.5798, 0.1667, 0.9201], ["B", 0.9707, 0.1025, 0.8586], ["O", 0.0252, 0.6196, 0.8903], ["O", 0.1489, 0.8762, 0.9598], ["O", 0.5323, 0.689, 0.6856], ["O", 0.4523, 0.2682, 0.7618], ["O", 0.8106, 0.4941, 0.7307], ["O", 0.2253, 0.3546, 0.697], ["B", 0.9012, 0.4918, 0.8986], ["B", 0.9219, 0.5632, 0.7118], ["B", 0.7243, 0.5599, 0.8513], ["O", 0.3016, 0.314, 0.9059], ["B", 0.3851, 0.564, 0.7692], ["B", 0.2388, 0.0117, 0.9461], ["O", 0.693, 0.2064, 0.6816]]}, "definitions": "The barrier for holes is the channel's valence edge less the insulator's, and that for electrons is the insulator's conduction edge less the channel's. By our own rule, the glass's valence edge passes over one filled level for every 20 anions, which in oxides usually puts it 0.2 to 0.7 eV under the highest, and with nitrogen can put it further. Its conduction edge passes over up to as many empty levels that are spread over fewer than ten atoms.", "run_times": ["r²SCAN and HSE06 on the channel's crystal (4 atoms): 11 s on 16 vCPUs (Intel Xeon).", "melt, quench and vibrations of the glass with PET-MAD, 6 runs (120 atoms): 993 to 2,973 s each on 4 vCPUs (AMD EPYC, Intel Xeon).", "r²SCAN relaxation of the glass in the DFT code, 6 runs (120 atoms): 394 to 1,759 s each on 16 vCPUs (Intel Xeon).", "levels of the glass in the DFT code, once with HSE06 and twice with dielectric-dependent PBE0, 6 runs (120 atoms): 572 to 1,559 s each on 16 vCPUs (Intel Xeon).", "melt and quench of the insulator on the channel with PET-MAD, 10 runs (302 atoms): 562 to 1,862 s each on 16 vCPUs (AMD EPYC, Intel Xeon).", "r²SCAN relaxation of the stack in the DFT code, 10 runs (392 atoms): 694 to 1,158 s each on 16 vCPUs (Intel Xeon)."]}